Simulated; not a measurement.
{"formula": "GaAl3N4", "space_group": "Pm", "property": "point defect", "of": {"defect": "interstitial N"}, "method": {"name": "r²SCAN supercell at one k-point, searched from several starting structures in PBEsol, relaxed in VASP, given its energies by single points in our DFT code, corrected for its size, and set against HSE06's band edges", "program": "VASP 6.6.1 for the supercells' structures, with our DFT code for their energies, our DFT code for the band edges and the permittivity, and pydefect 0.10.1 for the correction", "known_error": "This sort of defect wasn't checked systematically, but donors' levels deeper than 0.1 eV were 0.4 eV from measured ones on average, and anion vacancies' 0.6 eV, and localised holes were up to 0.8 eV too deep; formation energies were 0.5 eV off for Schottky and Frenkel pairs, nearly all in halides, and a like calculation of neutral oxygen vacancies was 0.8 eV off. All those tests but the oxygen vacancies' had VASP's energies for the supercells, and not our DFT code's. The cells weren't relaxed again in our DFT code, which would usually change the energies only slightly. A capture's relaxation and emission peak are more sensitive to that."}, "notes": ["Charges from +3 to −3 were calculated, in a supercell of 64 atoms whose images lie 9.7 Å apart. There, at one mean-value k-point, away from Γ, VASP relaxed 24 defect structures with PBEsol, and then, with r²SCAN, the best at each charge that the defect held. A relaxation stops, often at its first step in the second functional, once it is predicted to gain under 4 meV more in the first or 8 meV in the second, and that gain is counted. One that runs out of steps may have up to 50 meV left. The size correction (after Kumagai and Oba) uses a static permittivity of 8.1 to 9.4 by axis.", "N₂ is taken as no richer than at 1000 K and 1 bar, and all else is at 0 K.", "The remaining notes are on the crystal's structure and ground state.", "The gap in r²SCAN is typically 20 to 30% too narrow, by our tests."], "caution": "Some of these results are doubtful; see the notes after them.", "values": {"host_band_gap_eV": 4.93, "stable_charges": null, "transition_levels": [{"charges": "+2/+1", "above_valence_band_eV": null, "below_conduction_band_eV": null}, {"charges": "+1/0", "above_valence_band_eV": null, "below_conduction_band_eV": null}, {"charges": "0/-1", "above_valence_band_eV": 2.81, "below_conduction_band_eV": 2.12, "kind": "hole localised at the defect"}], "formation_energy_with_fermi_level_at_valence_band_top_eV": {"+2": 2.92, "+1": null, "0": 5.69, "-1": 8.5, "-3": 18.76}, "formation_energy_with_fermi_level_in_mid_gap_eV": 5.69, "growth_for_these_energies": {"favours_the_defect": "most", "chemical_potentials_from_elements_at_0_K_eV": {"N": -1.03}, "in_equilibrium_with": ["N₂ gas at 1000 K and 1 bar"]}, "opposite_growth": {"chemical_potentials_from_elements_at_0_K_eV": {"N": -1.31}, "in_equilibrium_with": ["elemental Ga", "solid AlN from the Materials Project"], "adds_to_formation_energy_eV": 0.28}, "unpaired_electrons": {"+2": 1, "+1": 2, "0": 1, "-1": 0}, "capture_of_a_carrier": {"charge_before": 0, "captures": "electron", "zero_phonon_line_eV": 2.12, "relaxation_energy_eV": 0.88, "mean_phonon_energy_meV": 94, "huang_rhys_factor": 9.4, "classical_barrier_to_nonradiative_capture_eV": 0.43, "emission_peak_if_radiative_eV": 1.24, "emission_width_at_300_K_eV": 0.7}}, "structure": {"cell": {"a": 5.038, "b": 3.125, "c": 5.411, "beta": 90.04}, "sites": [["Ga", "1a", 0, 0, 0], ["Al", "1a", 0.4985, 0, 0.3346], ["Al", "1b", 0.4988, 0.5, 0.8313], ["Al", "1b", 0.9992, 0.5, 0.4989], ["N", "1a", 0.3888, 0, 0.9999], ["N", "1a", 0.8761, 0, 0.3403], ["N", "1b", 0.3768, 0.5, 0.4991], ["N", "1b", 0.8741, 0.5, 0.8255]], "relaxed_in": "r²SCAN", "starting_structure": "a calculated one from the Materials Project"}, "ground_state": {"method": "r²SCAN", "program": "our DFT code", "energy_above_hull_meV_per_atom": 4, "magnetic_order": "none"}, "notes_on_the_results": {"notes": ["Aligned by the mean electrostatic potential, HSE06's valence-band top lies 0.64 eV below r²SCAN's, and its conduction-band bottom 0.13 eV above r²SCAN's, whose gap is 4.16 eV with the supercell's settings. Unless it is said below, a deep level stays put while those edges move, so its depth changes by that edge's shift.", "The formation energies and levels are from single points in our DFT code with r²SCAN, at the same k-point, on the structures that VASP relaxed: the perfect cell's and the defect's at charges of +3, +2, +1, 0, −1, −2 and −3, and also as the trapped hole distorts it. The elements' energies are our DFT code's too, as the chemical potentials are. The structures, the spins, the orbitals that decide which states count and the relaxation that follows a capture are VASP's. So are r²SCAN's own gap and band edges above.", "The charges' crossing (+1/−1) lies 2.24 eV above the valence-band top. At the level (0/−1) the hole is localised on a pair of N that were 1.52 Å apart. Its energy is taken from the orbital that it empties, in the distorted cell with that orbital filled, since r²SCAN would spread it out, and moves with the valence-band top from r²SCAN to HSE06.", "At a charge of −1, it has 1 N at 1.52 Å and 1 Ga at 1.82 Å, and one N atom has moved 0.7 Å away from it. At a charge of +1, with two unpaired electrons and 82% of the atoms' spin on two N, it has 1 N at 1.27 Å. At a charge of +2, with one unpaired electron and 59% of the atoms' spin on one N, it has 1 N at 1.20 Å. At a charge of 0 the defect has the localised hole. It is shared by two N, which close from 1.52 to 1.40 Å and hold 38% and 36% of its orbital.", "At a charge of −3 it or the atoms near it can rearrange, but the best such structure that was found seems to miss being stable by 0.40 eV (which isn't settled) where it comes nearest: it has 4 Al at 1.93 to 2.00 Å, 2 Ga at 2.07 Å and 3 N at 2.28 to 2.32 Å.", "These energies put the crystal 4 meV per atom above its competing phases of other formulas, which is within the functional's error, so it is taken as level with them, which narrows the chemical potentials' range or fixes them. From its element at 0 K, whatever else that would form, it costs 1.03 eV less.", "At a charge of 0 the defect can capture an electron from the conduction-band bottom, which frees 2.12 eV. The atoms then move, by 1.2 amu^½ Å in mass-weighted distance, and give 0.88 eV to phonons, so the emission peaks at 1.24 eV. Of that relaxation, 0.23 eV is the correction for the cell's size, mostly for the ions' polarisation beyond it. The motion and its forces are only those within the cell. By the forces that set off that motion, the phonons' mean energy is 94 meV, and so the Huang–Rhys factor is 9.4. That makes the band 0.68 eV wide at half its height in the cold, and 0.70 eV at 300 K. The two states' parabolas cross 0.43 eV up, which is the classical barrier to capture without light. Any error in HSE06's gap passes into these energies. Stiff modes rule the phonons' mean energy, so the Huang–Rhys factor is a lower bound. In our tests in GaN, this method's emission peaks were 0.15 to 0.9 eV too low.", "This method gives each carrier all of its band edge's move from r²SCAN to HSE06, or none of it, though a carrier may really take a part. Carriers that several atoms near the defect share are given none, which may leave the calculated state too low at a charge of +3 and +2. So the energy at a charge of +3 turns on that, and isn't settled.", "A separate search, for the crystal's doping limits, found this defect lower, with a formation energy at the valence-band top of 3.50 eV at a charge of +1 (for a charged state, that is VASP's energy plus the two codes' difference in this study). So which charges are stable isn't settled, nor is any level or energy that this undercuts.", "These numbers aren't settled, and are only for information. The charges that came out stable are +2, +1, 0 and −1. With the Fermi level at the valence-band top, the formation energy came out at 2.95 eV at a charge of +3 and 4.01 eV at +1. Counted from the valence-band top, the runs put the level (+2/+1) at 1.09 eV and the level (+1/0) at 1.68 eV.", "With the Fermi level at the valence-band top, the formation energy is 14.65 eV at a charge of −2. By these runs that charge is never stable, and in a larger cell the defect may not keep it.", "The size correction reaches 2.0 eV, so the energy at a charge of −3 is less sure. Each charge's spin was chosen in PBEsol, at a k-point that splits degenerate levels, so a higher one may be the true one. Only its likeliest places were calculated, so a lower one may have been missed. Only the nearest neighbours are listed, so longer bonds may be left out. HSE06 often makes so wide a gap too narrow, by a few tenths of an eV or, in the widest, by over 2 eV, so levels may lie further from one edge or both than is given, and one just inside the true gap may be missed. The edges' error also passes into the formation energies of charged states, and of those with a shallow or localised carrier.", "Another form of this crystal is 3 meV per atom lower, so this one may be unstable to a distortion that this supercell can't hold."]}, "run_times": {"this_property": ["Our DFT code, r²SCAN single point, 10 runs: from 5 s (8 atoms, 108 k-points) to 45 s (65 atoms, 1 k-point, spin-polarised, charged cell) on 4 vCPUs, summing to 4.8 min.", "Our DFT code, HSE06 single point with band energies (8 atoms, 72 k-points, bands at 2 k-points): 32 s on 16 vCPUs (Intel Xeon).", "Our DFT code, r²SCAN single point with band energies, 2 runs (8 atoms, 216 k-points): 9 s (bands at 4 k-points) and 10 s (bands at 18 k-points) on 4 vCPUs (Intel Xeon).", "Our DFT code, r²SCAN DFPT Γ-point phonons, permittivity and Born charges with their ground state (8 atoms, 108 k-points, further k-points of its own for the field's response): 11 s on 16 vCPUs (Intel Xeon).", "pydefect, finite-size charge corrections, 34 runs: 2 to 4 s each on 4 vCPUs, summing to 70 s.", "Its runs, timed or not, include those on the perfect crystal, and any on an element, but not those behind its hull of competing phases."]}}